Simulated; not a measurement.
{"formula": "Ca3Sb2Te2S4", "space_group": "R-3m", "property": "electronic permittivity and Born charges", "method": {"name": "HSE06 perturbation theory, with the ions held, on the structure from r²SCAN+rVV10", "program": "dft", "known_error": "In our tests of HSE06 on 19 crystals without moments, the electronic permittivity was typically 2% from the measured one, and at worst 35% too low."}, "notes": ["The indices and the reflectance, at normal incidence, hold well below the gap and above the vibrations, and the polarisability is by Clausius and Mossotti's relation. A single permittivity is a mean over directions, and the single index and the reflectance follow from the mean electronic permittivity. The principal indices are listed lowest first, and the birefringence is their spread.", "Tensors have x along a and y in the plane of a and b, and a Born tensor is that of the atom at its site's listed position, with a row for each direction of the field. An element's sites are numbered in the structure's order.", "The structure's stability wasn't tested in HSE06.", "The values leave out spin–orbit coupling.", "The remaining notes are on the crystal's structure and ground state.", "The gap in r²SCAN+rVV10 is typically 20 to 30% too narrow, by our tests.", "With spin–orbit coupling a gap in r²SCAN+rVV10 is usually too narrow, so it needn't be nearer the real one than the gap without."], "caution": "Some of these results are doubtful; see the notes after them.", "structure": {"cell": {"a": 4.083, "c": 60.004}, "sites": [["Ca", "3a", 0, 0, 0], ["Ca", "6c", 0, 0, 0.2794], ["Sb", "6c", 0, 0, 0.4433], ["Te", "6c", 0, 0, 0.1939], ["S", "6c", 0, 0, 0.0804], ["S", "6c", 0, 0, 0.3603]], "relaxed_in": "r²SCAN+rVV10", "starting_structure": "a calculated one, made by putting other elements into a structure from the Materials Project or the Crystallography Open Database and relaxing it with the learned potential PET-OMat"}, "values": {"electronic_permittivity": 9.28, "refractive_index": 3.05, "principal_refractive_indices": [2.554, 3.264, 3.264], "birefringence": 0.71, "reflectance_below_the_gap": 0.256, "electronic_polarisability_Å3_per_formula_unit": 50.6, "electronic_permittivity_tensor": [[10.7, 0, 0], [0, 10.7, 0], [0, 0, 6.52]], "born_charges_e": [{"site": "Ca1", "mean": 2.67, "tensor": [[2.34, 0, 0], [0, 2.34, 0], [0, 0, 3.34]]}, {"site": "Ca2", "mean": 2.65, "tensor": [[2.39, 0, 0], [0, 2.39, 0], [0, 0, 3.16]]}, {"site": "Sb", "mean": 4.43, "tensor": [[5.79, 0, 0], [0, 5.79, 0], [0, 0, 1.72]]}, {"site": "Te", "mean": -1.78, "tensor": [[-2.45, 0, 0], [0, -2.45, 0], [0, 0, -0.45]]}, {"site": "S1", "mean": -3.92, "tensor": [[-4.48, 0, 0], [0, -4.48, 0], [0, 0, -2.79]]}, {"site": "S2", "mean": -2.71, "tensor": [[-2.42, 0, 0], [0, -2.42, 0], [0, 0, -3.31]]}]}, "ground_state": {"method": "r²SCAN+rVV10", "program": "dft", "energy_above_hull_meV_per_atom": 31, "magnetic_order": "none"}, "notes_on_the_results": {"notes": ["Those differ slightly, which adds to the error of any difference between the runs, and can by itself fail a check.", "The field's k-mesh was a little too coarse. So HSE06's response is corrected by two thirds of the change that r²SCAN shows from that mesh to a converged one, since HSE06's electronic permittivity changed by about that share in our tests. Uncorrected, the mean electronic permittivity is 9.16.", "Where the gap without exact exchange is narrow or closed, as it is here, HSE06's electronic permittivity can be far off.", "The remaining notes are on the crystal's structure and ground state.", "The crystal's relaxation moved far from the starting structure."]}, "run_times": {"this_property": ["HSE06 single point (11 atoms, 49 k-points): 10 s on 16 vCPUs (AMD EPYC).", "HSE06 DFPT permittivity and Born charges with their ground state (11 atoms, 49 k-points): 24 min on 32 vCPUs (Intel Xeon).", "r²SCAN DFPT permittivity and Born charges with their ground state (11 atoms, 49 k-points): 45 s on 16 vCPUs (AMD EPYC).", "r²SCAN DFPT permittivity and Born charges with their ground state (11 atoms, 100 k-points, further k-points of its own for the field's response): 16 s on 16 vCPUs (AMD EPYC).", "Together these used 13 vCPU-hours."]}}